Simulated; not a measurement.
{"title": "Selective deposition: Ru(tmm)(CO)₃ [tricarbonyl(trimethylenemethane)ruthenium] on a layer of the inhibitor SiMe₃(NMe₂) [(dimethylamino)trimethylsilane] on hydroxylated monoclinic HfO₂(-111), with 2.3 terminal OH and 2.3 bridging OH per nm²", "layer": {"each_molecule_binds_by": "SiMe₃(NMe₂) + H* → SiC₃H₉* + C₂H₇N", "molecules_in_the_full_cell": 4, "molecules_per_nm2": 3.1, "note": "The layer is taken as given here, whether or not it would form and last at a process's temperature."}, "notation": "A star marks what is bound to the surface, and an inhibitor's group is written as its formula in square brackets.", "series": [{"series": "Selective deposition: Ru(tmm)(CO)₃ [tricarbonyl(trimethylenemethane)ruthenium] on a layer of SiMe₃(NMe₂) [(dimethylamino)trimethylsilane] on each surface", "what_changes": "the surface"}, {"series": "Selective deposition: each precursor on a layer of SiMe₃(NMe₂) [(dimethylamino)trimethylsilane] on hydroxylated monoclinic HfO₂(-111), with 2.3 terminal OH and 2.3 bridging OH per nm²", "what_changes": "the precursor"}, {"series": "Selective deposition: Ru(tmm)(CO)₃ [tricarbonyl(trimethylenemethane)ruthenium] on a layer of each inhibitor on hydroxylated monoclinic HfO₂(-111), with 2.3 terminal OH and 2.3 bridging OH per nm²", "what_changes": "the inhibitor"}], "method": {"slab": "The slab was cut from the bulk crystal, with 3 trilayers, of which the lowest is held. Water was split on it, at places that were sought with the learned potential PET-MAD and ranked in r²SCAN+rVV10. Its back has the same ending, which is held too. Learned potentials proposed the layer's packing. For this record DFT relaxed all but the 45 held atoms of the slab's 174 (Hf₃₆Si₄C₁₂H₄₄O₇₈), in a periodic cell of 11.87 by 12.09 Å at 114° (1.31 nm²) that is 32.5 Å high. Those atoms and that height are the full layer's.", "dft": "Plane-wave PAW DFT, with a cutoff of 540 eV (around which the plane waves fade out), the Γ point alone, Gaussian smearing of 0.01 eV and a dipole correction. Each gas is one molecule in a box, at the same cutoff. Structures were converged on r²SCAN+rVV10's own forces, to 0.05 eV/Å, or at worst 0.1, unless a doubt says otherwise, by our optimiser, in which a learned potential only chooses the next point. Each energy is then a single point with a search for lower electronic states, magnetic ones included. The values in HSE06-D3(BJ), optB88-vdW, rev-vdW-DF2 and ωB97M-V are such single points on r²SCAN+rVV10's structures, and not those methods' own minima or saddles.", "search": "The structures were proposed by the potential PET-MAD (PET-MAD-S 1.6, learned from r²SCAN without spin), with D3(BJ) added. For binding, the whole precursor was dropped on the layer from up to 30 starts, and the lowest were briefly annealed with the layer. A reaction's own start counts as bound too, unless the potential's way in to it has a hump that would hinder it. A lower start behind such a hump is noted, or listed as a reaction if it binds by over 1.8 eV. Each search's energies count from the lowest, in DFT, of a few forms of the layer alone, among them any lower one that it had itself made. These reactions were searched, unless a note says otherwise: the sort that is fastest on the clean face and up to two others, at the roomiest places that the layer leaves, and the likeliest of a few sorts of attack on the inhibitor. For each, the precursor was lowered into the layer from up to 30 starts, held with its bonds half made, and annealed. The lowest structures were climbed to saddles, or scanned along those bonds. Where the top was low, the precursor was also drawn back out by stages, to look for a higher point on its way in. DFT then converged the best path's top and its products, but didn't follow the path between them. A saddle has a negative curvature in DFT along the reacting bonds, and may have soft unstable motions besides. Where none was reached, the top is a structure that springs held, without the springs' energy, which can lie above or below the true saddle. Where the way in has a top too, the values are for the one whose free energy at 500 K is estimated to be higher, and each rate takes whichever is higher by its own method and temperature. One search or more was repeated with springs that keep the face's reacting atoms or the attacked inhibitor in place, as its first path had strayed. That can also bar a real path, such as one that pulls an atom out of the face. A second learned potential also annealed some of the best structures, and its structure is used where DFT found that clearly lower. A lower pose or path, or another reaction altogether, may exist.", "states": "All of these are r²SCAN+rVV10's, unless a key names another method. An atom's number is its place in the cell, and a bonded neighbour is any atom within about 1.3 times the sum of the covalent radii, which at a saddle can be a mere contact. Energies count from the surface before the step, with any arriving gas far away. A slab's gap and edges are those of the whole thin slab at its k-points, surface states and underside included, so they aren't the material's own. The dipole is the whole cell's, and is positive where its positive end is on top. The room above a site is the mean distance to the inhibitors' nearest heavy atom from points 1.5, 3 and 4.5 Å above it, each counted up to 6 Å. Positions are those of the precursor and the atoms that hold it, with the vacuum along +z.", "rates": "Rates are by transition-state theory, from each named method's energies on r²SCAN+rVV10's structures, with a value for each temperature. The spread is the range of the methods' logarithms. rev-vdW-DF2 and optB88-vdW are close kin, so their agreement shows little. Gases are ideal, with their translation, rigid rotation, symmetry number and spin. Calculated vibrations are r²SCAN+rVV10's harmonic ones, of the whole molecule and of the surface's light atoms that it engages. A small imaginary one counts as real, and any under 50 cm⁻¹ is raised to that. Estimated vibrations come from a rule of ours, which turns a gas's rigid motions into soft vibrations and is fitted to calculated ones, so their prefactors are only typical ones. On 919 calculated states, most of them outside that fit, it misses the free energy's thermal part by 12% on average (about 13-fold in a rate at 280 °C), and by far more with bulky ligands, so it's shifted to match a like calculated state where there is one. For a bulky precursor that is bonded or reacting on an insulator's layer, that shift instead comes from fits of ours to how tightly its structure is held, made on about 4,000 calculated states. With each face left out in turn, they miss those states' thermal part by 5% on average (about threefold in a rate at 250 °C). They're less sure in the most crowded states, and at a top that is no saddle. Every site is taken to cover 0.2 nm², to match the calculated one, to ignore its neighbours and to trap each molecule that strikes it while it's empty. Desorption follows from that by detailed balance. “At once” marks a constant over kT/h, about 10¹³ s⁻¹, where this theory fails and no spread is given. A reaction's rate is how fast an unreacted site is converted for good, if that were its only reaction. A product can fall back until its by-product leaves, or until a further step uses it up, which is assumed to take a second. Only the time that a site spends unreacted is counted, so a rate can exceed that step's. The rate includes the wait for a molecule, so it can't exceed the collisions, and methods that all reach that limit may still differ on the barrier. Tunnelling, other conformers and a weakly bound molecule's free gliding are left out, so the spread isn't the whole error. These are single steps on an ideal face, and not rates of growth."}, "known_errors": ["This method's transition states missed our check against measurements: r²SCAN+rVV10 put 18 of 19, mostly of small molecules on silicon and metals, lower against the gas than experiments do, and was off by 0.38 eV on average (76% of their mean size, or 3.7 decades in a rate at 250 °C), and rev-vdW-DF2 by 0.30 eV (59%). A second check judged r²SCAN+rVV10's mean errors by pass marks that we fixed beforehand. Its measurements are mostly of small molecules, and its desorptions mostly of weakly bound ones, near 200 K. The 55 free-energy barriers to desorption from metals were 22% off, mostly too high, which passes, but is no better than guessing one value for all (rev-vdW-DF2 was 30% off, mostly too low, and misses). Without Au and Ag r²SCAN+rVV10's error is 32%, which would miss. The 31 on bare oxides and graphite were 18% off, which passes (rev-vdW-DF2 was 29% off, and misses). The 20 prefactors of desorption were 1.5 decades off, mostly too high, which only just passes, but is no better than guessing one value for all. The 16 free-energy barriers to a first reaction on metals were 26% off, mostly too low, which misses (rev-vdW-DF2 was 26% off, mostly too low, and misses). The 14 free-energy barriers to a layer's decomposition on metals were 51% off, mostly too high, which misses, and is no better than guessing one value for all (rev-vdW-DF2 was 50% off, and misses). The worst was four times too high, in a perfect layer that left its fragments no free site, and 3 more layers gave no value. The 10 chances that a precursor reacts at a collision were 4.2 decades off, too high in 8, which misses, and is no better than guessing one value for all (rev-vdW-DF2 was 4.0 decades off, too high in 8, and misses). About half of those references are our estimates from the dose that saturates a face, whereas the calculation is for its best site. The 12 chances that H₂ or CH₄ reacts at a collision with a metal were 1.6 decades off, too high in 12, which passes (rev-vdW-DF2 was 1.0 decades off, too high in 10, and passes). The 43 full layers' densities were 27% off, which misses. On metals the outcome was right for 42 of 43 molecules that react on heating, and 18 of 27 that leave whole, which misses. Another 5 of its slowest cases hadn't ended. No rate was checked for a precursor of Mo, Ru or Hf, on a native oxide, or for any precursor on a layer.", "The layer is one packing in a small periodic cell, on an ideal slab, and a missing molecule repeats in every cell. A real layer has a range of gaps, and boundaries and dirt, and can spread aside to make room. A co-reactant can also change it, as by hydrolysing a silane's remaining ligands. So these numbers don't say whether a real film grows. No barrier in a layer has been checked against a measurement.", "Forty cases on layers were searched again, from another seed and with twice the effort. In r²SCAN+rVV10, 76 bound states moved by 0.06 eV on average (5% of the binding), and three were lower by 0.2 to 0.9 eV. 126 reactions' tops moved by 0.15 eV (13% of their mean distance from the gas's level): 12 were lower by 0.2 to 1.3 eV, and 14 higher by 0.2 to 1.0. So the fastest rate at 250 °C moved over a hundredfold on 17 of 75 faces. Both searches share their potentials and their rules for sites, and can miss the same path.", "Outside the rates, energies are electronic ones, extrapolated to no smearing, with no zero-point, thermal or entropy terms and no spin–orbit coupling. They hold for this slab and coverage, and the slab's size wasn't varied for this case.", "These are calculated steps on ideal slabs, and no forecast of whether or where a film grows, even where the methods agree. A rule that we built on such steps called 22 of 50 published cases of selective deposition rightly (44%), where always saying “no selectivity” gets 25."], "doubts": ["A terminal OH can lean over to bridge two Hf at almost no change of energy, so an adsorbate can move it. On the like face of ZrO₂ every OH is bridging."], "on_the_full_layer": {"the_layer_alone": {"room_above_the_roomiest_site_Å": 2.8, "gap_eV": {"r²SCAN+rVV10": 4.6, "HSE06-D3(BJ)": 5.69}, "band_edges_from_the_vacuum_eV": {"r²SCAN+rVV10": {"highest_filled": -6.24, "lowest_empty": -1.64}, "HSE06-D3(BJ)": {"highest_filled": -6.93, "lowest_empty": -1.23}}, "dipole_e_Å": 0.38}, "binding": {"value": {"quantity": "adsorption energy of the whole precursor, which is negative where it binds", "eV": {"r²SCAN+rVV10": -0.44, "HSE06-D3(BJ)": -0.47, "optB88-vdW": -0.55, "rev-vdW-DF2": -0.36, "ωB97M-V": -0.49}, "agreement": "The slab's 5 methods with dispersion agree on the sign, and span 0.19 eV, or 43% of r²SCAN+rVV10's value."}, "held_by": "no bond or hydrogen bond, going by distances", "shortest_distances_Å": {"its H to an inhibitor's H": 2.19}, "height_of_its_Ru_above_the_undisturbed_layer's_highest_heavy_atom_Å": 3.0, "bader_charge_of_the_bound_molecule_e": -0.01}, "reactions": [{"sort": "a reaction in which the face's O–H bond parts", "equation": "Ru(tmm)(CO)₃ → RuC₇H₆O₃*, with new covalent bonds"}, {"sort": "loss of its CO to the gas", "equation": "Ru(tmm)(CO)₃ → Ru(tmm)(CO)₂* + CO"}], "not_searched": ["No attack on the inhibitor was searched, since none of the usual sorts suits it and this precursor.", "The clean face's reaction O–H* + Ru(tmm)(CO)₃ → O–Ru(CO)₃(tmm·H)* wasn't searched here."], "rates": {"celsius": [150, 250, 350], "gas_pressure_Pa": 10, "log10_collisions_with_a_site_per_second": [4.2, 4.2, 4.1], "the_whole_molecule": {"vibrations": "estimated", "entropy_of_adsorption_J_per_mol_K_at_250_C_and_1_bar": -184, "desorption": {"log10_rate_constant_per_second": {"r²SCAN+rVV10": ["at once", "at once", "at once"], "rev-vdW-DF2": ["at once", "at once", "at once"], "optB88-vdW": [12.3, "at once", "at once"], "HSE06-D3(BJ)": ["at once", "at once", "at once"], "ωB97M-V": ["at once", "at once", "at once"]}}, "log10_share_of_sites_taken_if_it_did_not_react": {"r²SCAN+rVV10": [-9.5, -10.3, -10.8], "rev-vdW-DF2": [-10.4, -11.0, -11.4], "optB88-vdW": [-8.1, -9.2, -9.9], "HSE06-D3(BJ)": [-9.1, -10.0, -10.5], "ωB97M-V": [-8.9, -9.8, -10.4], "spread": [2.3, 1.8, 1.5]}}, "reactions": [{"equation": "Ru(tmm)(CO)₃ → RuC₇H₆O₃*, with new covalent bonds"}, {"equation": "Ru(tmm)(CO)₃ → Ru(tmm)(CO)₂* + CO"}]}}, "on_the_layer_with_one_molecule_missing": {"the_layer_alone": {"room_above_the_roomiest_site_Å": 3.3, "gap_eV": {"r²SCAN+rVV10": 4.63, "HSE06-D3(BJ)": 5.71}, "band_edges_from_the_vacuum_eV": {"r²SCAN+rVV10": {"highest_filled": -6.43, "lowest_empty": -1.81}, "HSE06-D3(BJ)": {"highest_filled": -7.14, "lowest_empty": -1.43}}, "dipole_e_Å": 0.25}, "binding": {"value": {"quantity": "adsorption energy of the whole precursor, which is negative where it binds", "eV": {"r²SCAN+rVV10": -0.66, "HSE06-D3(BJ)": -0.61, "optB88-vdW": -0.67, "rev-vdW-DF2": -0.31, "ωB97M-V": -0.71}, "agreement": "The slab's 5 methods with dispersion agree on the sign, and span 0.40 eV, or 61% of r²SCAN+rVV10's value."}, "held_by": "bonding of its O to the face's Hf", "shortest_distances_Å": {"its O to the face's Hf": 2.49}, "height_of_its_Ru_above_the_undisturbed_layer's_highest_heavy_atom_Å": 0.0, "bader_charge_of_the_bound_molecule_e": -0.01, "notes_on_the_results": {"doubts": ["The search met a form of the layer that lies 0.25 eV below the one that it was given, and its energies count from that."]}}, "reactions": [{"sort": "a reaction in which the face's O–H bond parts", "equation": "Ru(tmm)(CO)₃ → RuC₇H₆O₃*, with new covalent bonds"}, {"sort": "loss of its CO to the gas", "equation": "Ru(tmm)(CO)₃ → Ru(tmm)(CO)₂* + CO", "outcome": "DFT converged a saddle, which in the learned potential leads from the whole precursor to the products. On the way in between the inhibitors, the potential found no hump that lay above both its own top of the reaction and a level 1.1 eV under the gas.", "doubts": ["Its by-product was started where a simple model of dispersion holds it well, so it may bind more strongly elsewhere on the surface."], "values": [{"quantity": "energy of the saddle, from the layer and the gas apart", "eV": {"r²SCAN+rVV10": 1.84, "HSE06-D3(BJ)": 1.95, "optB88-vdW": 1.7, "rev-vdW-DF2": 2.11, "ωB97M-V": 1.78}, "agreement": "The slab's 5 methods with dispersion agree on the sign, and span 0.41 eV, or 22% of r²SCAN+rVV10's value."}, {"quantity": "barrier, from the bound precursor to the saddle", "eV": {"r²SCAN+rVV10": 2.5, "HSE06-D3(BJ)": 2.55, "optB88-vdW": 2.37, "rev-vdW-DF2": 2.42, "ωB97M-V": 2.49}, "agreement": "The slab's 5 methods with dispersion span 0.18 eV, or 7% of r²SCAN+rVV10's value."}, {"quantity": "that top less the same reaction's on the clean face, each from its own reactants apart, in its own cell and at its own best site, which needn't be the same one", "eV": {"r²SCAN+rVV10": 1.3, "HSE06-D3(BJ)": 1.34, "optB88-vdW": 1.2, "rev-vdW-DF2": 1.31, "ωB97M-V": 1.22}, "agreement": "The slab's 5 methods with dispersion agree on the sign, and span 0.14 eV, or 11% of r²SCAN+rVV10's value."}, {"quantity": "reaction energy with all the products on the surface, from the layer and the gas apart", "eV": {"r²SCAN+rVV10": 1.5, "HSE06-D3(BJ)": 1.53, "optB88-vdW": 1.37, "rev-vdW-DF2": 1.8, "ωB97M-V": 1.25}, "agreement": "The slab's 5 methods with dispersion agree on the sign, and span 0.55 eV, or 37% of r²SCAN+rVV10's value."}, {"quantity": "reaction energy with its last product in the gas, from the layer and the gas apart", "eV": {"r²SCAN+rVV10": 1.67, "HSE06-D3(BJ)": 1.71, "optB88-vdW": 1.59, "rev-vdW-DF2": 1.95, "ωB97M-V": 1.43}, "agreement": "The slab's 5 methods with dispersion agree on the sign, and span 0.52 eV, or 31% of r²SCAN+rVV10's value."}], "states": [{"state": "the reaction's top", "energy_eV": 1.84, "lengths_Å": {"Ru163–O116": 2.61, "Ru163–C174": 2.73}, "height_of_its_Ru_above_the_undisturbed_layer's_highest_heavy_atom_Å": -0.5, "other_changes_among_the_surface's_own_bonds": "Hf106–O122 formed, and Hf91–O116 parted", "bonded_neighbours_Å": {"O116": "H119 0.96, Hf107 2.04", "Ru163": "C178 1.83, C176 1.89, C165 2.08, C167 2.13, C164 2.26, C166 2.28", "C174": "O175 1.13"}, "bader_charges_e": {"O116": -1.22, "Ru163": 0.92, "C174": 1.12}, "gap_eV": {"r²SCAN+rVV10": 2.82, "HSE06-D3(BJ)": 3.71}, "dipole_e_Å": 0.28}, {"state": "the products on the surface", "energy_eV": 1.5, "lengths_Å": {"Ru163–O116": 2.27, "Ru163–C174": 4.15}, "height_of_its_Ru_above_the_undisturbed_layer's_highest_heavy_atom_Å": -0.8, "other_changes_among_the_surface's_own_bonds": "Hf106–O122 formed, and Hf91–O116 parted", "bonded_neighbours_Å": {"O116": "H119 0.96, Hf107 2.08, Ru163 2.27", "Ru163": "C178 1.82, C176 1.90, C165 2.07, C167 2.17, C164 2.24, C166 2.25, O116 2.27", "C174": "O175 1.13"}, "bader_charges_e": {"O116": -1.21, "Ru163": 0.96, "C174": 1.21}, "gap_eV": {"r²SCAN+rVV10": 3.54, "HSE06-D3(BJ)": 4.56}, "dipole_e_Å": 0.24}, {"state": "the surface without what leaves", "energy_eV": 1.67, "lengths_Å": {"Ru163–O116": 2.27}, "height_of_its_Ru_above_the_undisturbed_layer's_highest_heavy_atom_Å": -0.8, "other_changes_among_the_surface's_own_bonds": "Hf106–O122 formed, and Hf91–O116 parted", "bonded_neighbours_Å": {"O116": "H119 0.96, Hf107 2.08, Ru163 2.27", "Ru163": "C178 1.82, C176 1.90, C165 2.07, C167 2.16, C164 2.24, C166 2.25, O116 2.27"}, "bader_charges_e": {"O116": -1.21, "Ru163": 0.96}, "gap_eV": {"r²SCAN+rVV10": 3.55, "HSE06-D3(BJ)": 4.57}, "dipole_e_Å": 0.26}], "notes_on_the_results": {"doubts": ["The search met a form of the layer that lies 0.25 eV below the one that it was given, and its energies count from that."]}}], "not_searched": ["No attack on the inhibitor was searched, since none of the usual sorts suits it and this precursor.", "The clean face's reaction O–H* + Ru(tmm)(CO)₃ → O–Ru(CO)₃(tmm·H)* wasn't searched here."], "rates": {"celsius": [150, 250, 350], "gas_pressure_Pa": 10, "log10_collisions_with_a_site_per_second": [4.2, 4.2, 4.1], "the_whole_molecule": {"vibrations": "estimated", "entropy_of_adsorption_J_per_mol_K_at_250_C_and_1_bar": -184, "desorption": {"log10_prefactor_per_second_at_250_C": 17.6, "arrhenius_activation_energy_eV_at_250_C": {"r²SCAN+rVV10": 0.56, "optB88-vdW": 0.57, "HSE06-D3(BJ)": 0.5, "ωB97M-V": 0.6}, "log10_rate_constant_per_second": {"r²SCAN+rVV10": [10.9, 12.2, 13.1], "rev-vdW-DF2": ["at once", "at once", "at once"], "optB88-vdW": [10.8, 12.1, 13.0], "HSE06-D3(BJ)": [11.6, 12.8, "at once"], "ωB97M-V": [10.4, 11.8, 12.7]}}, "log10_share_of_sites_taken_if_it_did_not_react": {"r²SCAN+rVV10": [-6.7, -8.1, -8.9], "rev-vdW-DF2": [-11.0, -11.5, -11.8], "optB88-vdW": [-6.6, -7.9, -8.8], "HSE06-D3(BJ)": [-7.4, -8.6, -9.4], "ωB97M-V": [-6.2, -7.6, -8.6], "spread": [4.8, 3.9, 3.2]}}, "reactions": [{"equation": "Ru(tmm)(CO)₃ → RuC₇H₆O₃*, with new covalent bonds"}, {"equation": "Ru(tmm)(CO)₃ → Ru(tmm)(CO)₂* + CO", "vibrations": "estimated", "over_its_transition_state_from_the_bound_molecule": {"log10_prefactor_per_second_at_250_C": 12.4, "log10_rate_constant_per_second": {"r²SCAN+rVV10": [-17.2, -11.5, -7.7], "rev-vdW-DF2": [-16.2, -10.7, -7.0], "optB88-vdW": [-15.7, -10.3, -6.6], "HSE06-D3(BJ)": [-17.8, -12.0, -8.1], "ωB97M-V": [-17.0, -11.4, -7.6], "spread": [2.1, 1.7, 1.5]}}, "log10_rate_per_site_per_second_if_it_were_the_only_reaction": {"r²SCAN+rVV10": [-23.9, -19.6, -16.6], "rev-vdW-DF2": [-27.2, -22.2, -18.8], "optB88-vdW": [-22.2, -18.2, -15.5], "HSE06-D3(BJ)": [-25.2, -20.6, -17.5], "ωB97M-V": [-23.2, -19.0, -16.2], "spread": [5.0, 4.0, 3.3]}}]}}, "run_times": ["annealing of the layer with the learned potential PET-MAD and D3(BJ), 2 runs (162 to 174 atoms): 515 to 1,375 s each on 16 vCPUs (AMD EPYC).", "search for the precursor's poses on the layer with the learned potential PET-MAD and D3(BJ), 2 runs (179 to 191 atoms): 934 to 1,250 s each on 16 vCPUs (AMD EPYC, Intel Xeon).", "search for the precursor's reaction in the layer with the learned potential PET-MAD and D3(BJ), 5 runs (179 to 191 atoms): 1,907 to 4,413 s each on 16 vCPUs (AMD EPYC, Intel Xeon).", "r²SCAN+rVV10 relaxation of a molecule in the DFT code, with the learned potential PET-MAD choosing the steps, 2 runs (2 to 17 atoms): 14 to 42 s each on 8 vCPUs (AMD EPYC).", "r²SCAN+rVV10 single point of a molecule in the DFT code, with a search for lower electronic states, 2 runs (2 to 17 atoms): 18 to 45 s each on 8 vCPUs (AMD EPYC).", "r²SCAN+rVV10 relaxation, with the learned potential PET-MAD choosing the steps, 18 runs (162 to 191 atoms): 37 to 442 s each on 16 vCPUs (AMD EPYC, Intel Xeon).", "anneals by molecular dynamics, and relaxations with a learned potential, and not DFT, 7 runs (179 to 191 atoms): 50 to 163 s each on one shared H100.", "r²SCAN+rVV10 single point, with a search for lower electronic states, 13 runs (162 to 191 atoms): 256 to 1,282 s each on 16 vCPUs (AMD EPYC, Intel Xeon).", "r²SCAN+rVV10 search for a saddle in the DFT code, with the learned potential PET-MAD choosing the steps, 3 runs (179 to 191 atoms): 209 to 398 s each on 16 vCPUs (Intel Xeon).", "r²SCAN+rVV10 held relaxation, with the learned potential PET-MAD choosing the steps (191 atoms): 471 s on 16 vCPUs (Intel Xeon).", "rev-vdW-DF2 single point, with a search for lower electronic states, 3 runs (162 to 179 atoms): 84 to 258 s each on 16 vCPUs (AMD EPYC, Intel Xeon).", "optB88-vdW single point, with a search for lower electronic states, 3 runs (162 to 179 atoms): 84 to 129 s each on 16 vCPUs (AMD EPYC).", "HSE06-D3(BJ) single point, with a search for lower electronic states, 3 runs (162 to 179 atoms): 657 to 1,094 s each on 16 vCPUs (AMD EPYC, Intel Xeon).", "ωB97M-V single point, with a search for lower electronic states, 3 runs (162 to 179 atoms): 3,214 to 4,643 s each on 16 vCPUs (Intel Xeon).", "rev-vdW-DF2 single point of a molecule in the DFT code, with a search for lower electronic states, 2 runs (2 to 17 atoms): 12 to 36 s each on 8 vCPUs (AMD EPYC).", "optB88-vdW single point of a molecule in the DFT code, with a search for lower electronic states, 2 runs (2 to 17 atoms): 10 to 38 s each on 8 vCPUs (AMD EPYC).", "HSE06-D3(BJ) single point of a molecule in the DFT code, with a search for lower electronic states (17 atoms): 16 s on one H200.", "ωB97M-V single point of a molecule in the DFT code, with a search for lower electronic states (17 atoms): 24 s on one H200.", "rev-vdW-DF2 single points on 4 structures in the DFT code, with a search for lower electronic states (191 atoms): 822 s on 16 vCPUs (Intel Xeon).", "optB88-vdW single points on 4 structures in the DFT code, with a search for lower electronic states (191 atoms): 782 s on 16 vCPUs (Intel Xeon).", "HSE06-D3(BJ) single points on 4 structures in the DFT code, with a search for lower electronic states (191 atoms): 6,734 s on 16 vCPUs (Intel Xeon).", "ωB97M-V single points on 4 structures in the DFT code, with a search for lower electronic states (191 atoms): 37,540 s on 16 vCPUs (Intel Xeon).", "HSE06-D3(BJ) single point of a molecule in the DFT code, with a search for lower electronic states (2 atoms): 11 s on 8 vCPUs (AMD EPYC).", "ωB97M-V single point of a molecule in the DFT code, with a search for lower electronic states (2 atoms): 28 s on 8 vCPUs (AMD EPYC).", "rev-vdW-DF2 single points on 6 structures in the DFT code, with a search for lower electronic states (179 atoms): 981 s on 16 vCPUs (AMD EPYC).", "optB88-vdW single points on 6 structures in the DFT code, with a search for lower electronic states (179 atoms): 684 s on 16 vCPUs (AMD EPYC).", "HSE06-D3(BJ) single points on 6 structures in the DFT code, with a search for lower electronic states (179 atoms): 4,727 s on 16 vCPUs (AMD EPYC).", "ωB97M-V single points on 6 structures in the DFT code, with a search for lower electronic states (179 atoms): 25,843 s on 16 vCPUs (Intel Xeon).", "r²SCAN+rVV10 force constants by finite differences in the DFT code, 3 runs (162 to 179 atoms): 308 to 2,640 s each on 16 vCPUs (AMD EPYC, Intel Xeon).", "r²SCAN+rVV10 force constants by finite differences in the DFT code (17 atoms): 810 s on 8 vCPUs (AMD EPYC)."]}